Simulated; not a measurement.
{"material": "amorphous SiO₂/largely crystalline HfO₂ with an oxide layer of 50% Ac and 50% Tl, at 3.6×10¹⁴ cations/cm²", "family": "thinner and thicker dipole layers between amorphous silica and largely crystalline hafnia", "design": {"dopant": "Ac", "codopant": "Tl", "share": 50, "cations": 4}, "added_cations_1e14_per_cm2": {"Ac": 1.81, "Tl": 1.81}, "method": "Learned potentials made this structure. NEP89 quenched the two films, and PET-MAD relaxed them, and then, with every mass set to 25 u, melted the middle of the stack at 5000 K, held it at 3200 K for 4.5 ps, cooled it to 1400 K in 9 ps and then to 100 K, and relaxed it. r²SCAN at 500 eV (PAW, Γ point, dipole correction) then relaxed it for up to 12 steps, towards 0.12 eV/Å. Atoms tagged 0 stayed where the potentials put them, and those tagged 2 moved as one body. The undoped stacks' and crystalline oxides' values were calculated beforehand in the DFT code, with the same PAW files. A threshold shift is the vacuum step of a blank, which is the same stack with a layer of HfO₂, less this stack's. The blank's layer has as many cations as this one. What HSE06 adds to the blank is taken from a blank with eight. No cell was tested for whether bonds still join the silica to the hafnia.", "check_against_measurements": "At this dose the method failed its check. With La, Al and Y, mean shifts from the blank were 0.165 V off, where predicting no shift gives 0.166, though the three came out in the measured order. From the stack with no layer, which wasn't the check's zero, they were 0.05 V off. The measured values were interpolated or scaled from other doses, and the other elements and quantities are unchecked at this one. No measured shift was compared for Ac. No measured shift was compared for Tl.", "limits": "There is no silicon channel, gate metal or fixed charge, and the layer was put at the interface by hand. The potentials have no explicit long-range electrostatics. PET-MAD's energies favour large dipoles more than r²SCAN's do, so it probably exaggerates differences between layers. The slab's free faces can set its gap. The melt's height is fixed by an assumed volume for each oxide, which the added thickness mostly repeats.", "note": "This is one small glass. Its step scatters from glass to glass by 0.6 to 1.2 V, depending on the layer, so only the mean of many is a prediction. A state's shares are as the DFT code divides it among the atoms, and another division would give other shares.", "zero_of_the_shifts": "The blank only adds HfO₂ to HfO₂, which should shift nothing, yet its vacuum step lies 0.21 ± 0.05 V from that of the stack with no layer, for an unknown cause. So the zero of these shifts is unsure by about that much, and those from the blank were mostly more negative than the measured ones.", "threshold_shift_of_all_cells_V": {"mean": -0.551, "standard_error": 0.073, "cells": 127, "mean_from_the_stack_with_no_layer": -0.332}, "r2SCAN": {"vacuum_step_hafnia_less_silica_eV": -0.881, "slab_gap_eV": 4.021, "highest_filled_state_shares": {"O": 0.75, "Si": 0.01, "Hf": 0.03, "Tl": 0.2, "Ac": 0.01}, "lowest_empty_state_shares": {"O": 0.37, "Si": 0.01, "Hf": 0.12, "Tl": 0.49, "Ac": 0.01}, "threshold_shift_V": -0.988, "largest_force_left_eV_per_angstrom": 0.116, "dopants": {"Ac": {"effective_coordination_number": 5.6, "oxygen_bond_angstrom": 2.527, "share_of_its_oxygens_on_Si": 0.46, "share_of_its_oxygens_on_Hf": 0.69}, "Tl": {"effective_coordination_number": 3.54, "oxygen_bond_angstrom": 2.646, "share_of_its_oxygens_on_Si": 0.22, "share_of_its_oxygens_on_Hf": 0.78}}, "Si_O_Si_bridges": 45, "oxygens_on_one_Si": 6, "O_O_bonds": 0}, "structure_from_the_learned_potentials": {"cell_angstrom": [10.5, 10.5, 28.0], "elements": "O O O O Si O O Si Si Si O O Si O O O O Si Si O O O O O Si Si O Si O O O O O Si Si Si O Si Si Si Si O O O O O O Si O O O O O O O O O O Si Si Si O O Si O O Si O O O Si O O O Hf O O Hf O O O Hf O O Hf O Hf Hf O O O O Hf Hf Hf O O O Hf Hf O O O O O O O Hf Hf Hf Hf O O Hf Hf O O O O Hf O O Hf Hf O Hf O Hf O O O Hf O O O O O O Hf O O O O O O Tl Ac O O Ac Tl O", "tags": "01001011111001110110111010011010100000000111001001101010000100000110111021211212122221222112111221122222221111111222111112112112121212122222121111111111", "positions_angstrom": [[6.782, 2.084, 7.467], [9.562, 8.248, 10.571], [2.41, 1.189, 8.264], [6.141, 0.869, 5.227], [1.309, 6.122, 12.143], [6.708, 7.78, 6.496], [5.409, 7.324, 12.25], [10.324, 2.038, 10.938], [10.191, 5.018, 9.758], [6.607, 8.36, 11.8], [4.01, 3.581, 9.964], [4.824, 8.987, 5.348], [7.979, 6.825, 6.914], [2.844, 2.77, 12.349], [4.624, 6.099, 9.981], [0.884, 5.688, 10.625], [10.348, 5.186, 8.149], [2.382, 0.468, 9.715], [8.459, 7.339, 9.812], [9.706, 1.882, 7.87], [1.275, 1.266, 10.64], [8.008, 8.254, 12.664], [8.786, 5.771, 10.155], [5.014, 4.557, 7.664], [5.256, 0.672, 11.106], [10.426, 5.354, 6.534], [1.465, 5.712, 6.082], [9.281, 2.426, 14.009], [2.062, 9.417, 9.353], [2.702, 5.34, 8.36], [10.169, 3.464, 10.222], [10.083, 3.88, 5.977], [10.156, 2.163, 12.558], [9.359, 0.531, 8.704], [7.016, 2.098, 5.854], [4.957, 0.007, 5.955], [5.346, 5.989, 5.406], [6.513, 0.741, 8.324], [1.21, 9.049, 7.988], [5.143, 7.518, 6.015], [9.977, 2.309, 6.323], [6.998, 7.865, 10.302], [10.324, 9.716, 12.687], [1.521, 4.986, 13.221], [9.336, 6.486, 6.038], [7.905, 10.429, 8.343], [3.682, 0.367, 10.705], [2.366, 6.455, 7.233], [0.948, 1.643, 5.988], [5.918, 9.868, 11.834], [6.075, 1.051, 9.8], [7.331, 5.355, 7.103], [0.122, 7.136, 12.708], [8.602, 1.874, 5.514], [5.24, 2.09, 11.888], [1.222, 7.476, 7.778], [6.362, 3.542, 5.454], [3.753, 7.246, 6.879], [2.174, 0.802, 6.668], [4.334, 6.283, 11.582], [5.979, 4.816, 6.384], [10.334, 9.829, 8.263], [5.356, 10.391, 7.553], [4.13, 4.898, 8.981], [1.809, 9.721, 6.64], [2.825, 6.836, 11.911], [4.15, 3.287, 11.582], [3.577, 0.885, 5.848], [9.296, 0.988, 10.257], [4.52, 4.775, 12.231], [9.645, 8.388, 12.206], [8.545, 7.534, 8.234], [7.683, 5.702, 20.946], [2.685, 5.109, 15.659], [2.431, 6.821, 21.243], [2.371, 7.031, 19.136], [2.751, 4.101, 18.533], [9.433, 1.569, 21.244], [2.728, 9.417, 18.114], [7.681, 8.228, 20.754], [4.705, 3.178, 14.624], [4.181, 4.237, 22.343], [4.173, 2.98, 20.76], [5.931, 8.193, 22.706], [2.431, 1.572, 21.244], [6.874, 5.101, 15.5], [5.933, 6.819, 21.238], [4.18, 9.486, 22.341], [2.434, 5.387, 22.773], [8.214, 10.082, 17.646], [2.447, 9.88, 15.243], [0.678, 8.227, 20.757], [0.78, 8.374, 18.487], [9.436, 0.966, 16.946], [4.188, 2.613, 18.568], [5.934, 5.385, 22.766], [0.679, 2.978, 20.762], [7.933, 4.89, 18.066], [7.601, 8.45, 18.542], [5.932, 1.57, 21.243], [9.432, 2.942, 22.714], [2.429, 8.194, 22.712], [5.931, 0.134, 22.769], [2.432, 0.136, 22.77], [4.181, 0.455, 20.951], [7.681, 2.978, 20.759], [7.658, 2.25, 16.708], [6.188, 5.823, 17.325], [7.488, 3.05, 18.583], [0.879, 3.088, 18.672], [4.214, 8.207, 18.666], [4.25, 6.733, 17.225], [2.033, 2.038, 14.929], [0.681, 9.483, 22.341], [7.682, 9.482, 22.339], [9.432, 0.132, 22.771], [0.345, 10.043, 17.466], [0.416, 4.769, 17.734], [6.011, 6.926, 19.137], [6.542, 3.206, 15.174], [7.504, 7.322, 16.903], [7.682, 0.453, 20.952], [2.274, 5.729, 17.431], [2.79, 3.684, 14.269], [9.431, 8.191, 22.709], [2.223, 0.511, 16.818], [2.374, 1.661, 19.139], [7.683, 4.236, 22.339], [5.567, 3.891, 17.703], [9.43, 5.385, 22.768], [5.964, 1.806, 19.185], [0.682, 4.234, 22.346], [4.01, 1.394, 17.041], [5.93, 2.945, 22.711], [5.719, 9.358, 18.241], [0.682, 0.451, 20.951], [0.684, 5.7, 20.952], [2.43, 2.944, 22.716], [9.433, 6.819, 21.239], [4.173, 8.23, 20.757], [9.368, 2.12, 18.893], [4.18, 5.704, 20.951], [0.741, 1.981, 17.07], [7.671, 2.468, 13.727], [9.641, 1.114, 14.932], [3.488, 7.666, 14.773], [9.423, 5.71, 16.101], [9.463, 7.574, 18.998], [0.933, 7.213, 16.883], [1.712, 0.438, 13.275], [5.914, 10.438, 16.099], [9.63, 3.801, 14.764]]}, "structure_after_r2SCAN": {"cell_angstrom": [10.5, 10.5, 28.0], "elements": "O O O O Si O O Si Si Si O O Si O O O O Si Si O O O O O Si Si O Si O O O O O Si Si Si O Si Si Si Si O O O O O O Si O O O O O O O O O O Si Si Si O O Si O O Si O O O Si O O O Hf O O Hf O O O Hf O O Hf O Hf Hf O O O O Hf Hf Hf O O O Hf Hf O O O O O O O Hf Hf Hf Hf O O Hf Hf O O O O Hf O O Hf Hf O Hf O Hf O O O Hf O O O O O O Hf O O O O O O Tl Ac O O Ac Tl O", "tags": "01001011111001110110111010011010100000000111001001101010000100000110111021211212122221222112111221122222221111111222111112112112121212122222121111111111", "positions_angstrom": [[6.782, 2.084, 7.467], [9.582, 8.294, 10.547], [2.41, 1.189, 8.264], [6.141, 0.869, 5.227], [1.339, 6.208, 12.087], [6.708, 7.78, 6.496], [5.429, 7.365, 12.2], [10.326, 2.085, 10.913], [10.182, 5.051, 9.756], [6.622, 8.412, 11.778], [4.008, 3.589, 9.957], [4.824, 8.987, 5.348], [7.979, 6.825, 6.914], [2.888, 2.834, 12.384], [4.647, 6.124, 9.931], [0.88, 5.741, 10.591], [10.348, 5.186, 8.149], [2.38, 0.483, 9.728], [8.47, 7.375, 9.815], [9.706, 1.882, 7.87], [1.283, 1.308, 10.64], [8.026, 8.312, 12.629], [8.78, 5.805, 10.161], [5.014, 4.557, 7.664], [5.26, 0.719, 11.107], [10.426, 5.354, 6.534], [1.465, 5.712, 6.082], [9.392, 2.683, 14.007], [2.067, 9.431, 9.349], [2.702, 5.34, 8.36], [10.17, 3.49, 10.165], [10.083, 3.88, 5.977], [10.145, 2.303, 12.511], [9.359, 0.531, 8.704], [7.016, 2.098, 5.854], [4.957, 0.007, 5.955], [5.346, 5.989, 5.406], [6.513, 0.741, 8.324], [1.21, 9.049, 7.988], [5.143, 7.518, 6.015], [9.977, 2.309, 6.323], [7.015, 7.929, 10.278], [10.345, 9.764, 12.689], [1.622, 5.082, 13.148], [9.336, 6.486, 6.038], [7.905, 10.429, 8.343], [3.69, 0.41, 10.702], [2.366, 6.455, 7.233], [0.948, 1.643, 5.988], [5.929, 9.915, 11.829], [6.073, 1.074, 9.79], [7.331, 5.355, 7.103], [0.128, 7.181, 12.676], [8.602, 1.874, 5.514], [5.274, 2.146, 11.873], [1.222, 7.476, 7.778], [6.362, 3.542, 5.454], [3.753, 7.246, 6.879], [2.174, 0.802, 6.668], [4.34, 6.349, 11.524], [5.979, 4.816, 6.384], [10.334, 9.829, 8.263], [5.356, 10.391, 7.553], [4.13, 4.898, 8.981], [1.809, 9.721, 6.64], [2.837, 6.937, 11.805], [4.17, 3.332, 11.58], [3.577, 0.885, 5.848], [9.308, 1.009, 10.251], [4.5, 4.848, 12.186], [9.665, 8.45, 12.182], [8.545, 7.534, 8.234], [7.994, 6.12, 20.892], [2.837, 5.434, 15.555], [2.742, 7.239, 21.189], [2.676, 7.388, 19.076], [3.084, 4.462, 18.415], [9.744, 1.987, 21.19], [3.027, 9.783, 18.092], [7.992, 8.646, 20.7], [4.896, 3.562, 14.589], [4.492, 4.655, 22.289], [4.484, 3.398, 20.706], [6.243, 8.611, 22.652], [2.742, 1.99, 21.19], [7.132, 5.466, 15.426], [6.244, 7.237, 21.184], [4.492, 9.904, 22.286], [2.745, 5.805, 22.718], [8.539, 10.412, 17.638], [2.708, 10.143, 15.235], [0.99, 8.645, 20.702], [1.094, 8.739, 18.414], [9.729, 1.316, 16.936], [4.497, 2.965, 18.482], [6.246, 5.803, 22.712], [0.991, 3.396, 20.707], [8.188, 5.264, 18.02], [7.911, 8.781, 18.495], [6.244, 1.988, 21.188], [9.744, 3.36, 22.66], [2.74, 8.612, 22.658], [6.243, 0.552, 22.715], [2.744, 0.554, 22.716], [4.492, 0.873, 20.896], [7.992, 3.396, 20.704], [7.99, 2.572, 16.708], [6.474, 6.191, 17.241], [7.822, 3.419, 18.542], [1.195, 3.472, 18.619], [4.511, 8.576, 18.6], [4.534, 7.099, 17.129], [2.321, 2.267, 15.007], [0.993, 9.901, 22.287], [7.994, 9.9, 22.285], [9.744, 0.55, 22.717], [0.658, 10.388, 17.376], [0.714, 5.144, 17.693], [6.298, 7.271, 19.075], [6.676, 3.575, 15.293], [7.788, 7.678, 16.832], [7.994, 0.871, 20.898], [2.562, 6.093, 17.35], [2.961, 3.923, 14.249], [9.742, 8.609, 22.655], [2.526, 0.873, 16.747], [2.697, 2.052, 19.088], [7.995, 4.654, 22.285], [5.876, 4.186, 17.457], [9.742, 5.803, 22.714], [6.274, 2.235, 19.139], [0.994, 4.652, 22.291], [4.353, 1.704, 16.999], [6.242, 3.363, 22.656], [6.031, 9.709, 18.201], [0.994, 0.869, 20.897], [0.995, 6.118, 20.898], [2.742, 3.362, 22.662], [9.745, 7.237, 21.185], [4.484, 8.648, 20.702], [9.678, 2.496, 18.878], [4.492, 6.122, 20.897], [1.011, 2.342, 17.056], [7.777, 2.723, 13.858], [9.899, 1.384, 14.901], [3.686, 7.949, 14.678], [9.709, 6.052, 15.993], [9.776, 7.936, 18.958], [1.233, 7.583, 16.813], [1.656, 0.656, 13.357], [6.26, 10.727, 16.026], [9.865, 4.054, 14.68]]}, "run_times": ["melt and quench of 2 cells with the learned potential PET-MAD, 64 runs (152 atoms): 2,760 to 8,044 s each on 4 vCPUs (AMD EPYC).", "r²SCAN relaxation, 127 runs (152 atoms): 263 to 1,882 s each on 16 vCPUs (AMD EPYC, Intel Xeon).", "HSE06 single point, 4 runs (152 atoms): 665 to 1,235 s each on 16 vCPUs (AMD EPYC, Intel Xeon)."]}